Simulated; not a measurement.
{"material": "amorphous Si₇₄La₂₆ oxide", "family": "optical oxide films and glasses", "design": {"base": "Si", "second": "La", "second_percent": 26, "third": null, "third_percent": 0, "fourth": null, "fourth_percent": 0}, "nominal_atomic_percent": {"La": 9.06, "O": 65.16, "Si": 25.78}, "method": "One cell of this glass, which learned potentials quenched from the melt and DFT then relaxed. One cell's values scatter about the glass's. Springs kept the hot anions from pairing. So fast a quench leaves more disorder than a real glass has, and the composition may really crystallise or unmix. VASP then calculated the cells in r²SCAN+rVV10 at one k-point, without spin. A cell counts as relaxed if no force is over 0.15 eV/Å. A learned potential proposes how the ions follow a strain or a field, and directions in which it slides are pinned. That can leave one cell's modulus a fifth too high. The moduli are Voigt's averages, an upper bound. Neighbours are counted within 1.32 times the cation's usual distance to its three nearest anions, and their means are over the cations. The mean bond length averages each kind of bond's median. The formation energy is from the elements' crystals and molecules, whose runs had their own cutoff and k-meshes, with no correction. The electrons' responses are plain r²SCAN's. The spectrum is of independent electrons on a finer mesh, with the empty bands raised by HSE06's shift. Tauc's line is fitted where α is 30,000 to 200,000 per cm, and no gap is given where it ends well below the cells' lowest transitions. The index is at 633 nm, from ε∞ in a finite field, with that spectrum's dispersion.", "check_against_measurements": {"summary": "Against measurements on dense films and bulk glasses of oxides and oxynitrides, this method's mean error, and its root-mean-square error in a change, were: density 1% low and 5% (45 cases); Young's modulus 18% low and 21% (29 cases); index 1% high and 3% (34 cases); dielectric constant κ 3% low and 37% (76 cases); Tauc gap 13% low and 23% (31 cases, and 1 with no value). Over amorphous materials of all sorts, they were 1% high and 2% for 50 bond lengths, and 1% high and 13% for 53 coordination numbers. No formation energy or thermal conductivity was compared.", "properties": {"density": {"bar": "met", "least_change_taken_as_resolved": "12%"}, "Young's modulus": {"bar": "missed, with an error in a change of 21% (23% among films), against a bar of 11% and 64% for predicting no change", "least_change_taken_as_resolved": "26%"}, "refractive index": {"bar": "missed, with an error in a change of 4.1% among films, against a bar of 3.5% and 19% for predicting no change", "least_change_taken_as_resolved": "7%"}, "dielectric constant κ": {"bar": "missed, with an error in a change of 37% (45% among films), against a bar of 15% and 90% for predicting no change", "least_change_taken_as_resolved": "57%"}, "Tauc gap": {"bar": "missed, with an error in a change of 23%, against a bar of 9% and 39% for predicting no change", "least_change_taken_as_resolved": "26%"}, "mean bond length": {"bar": "missed, with an error in a change of 2.7% among films, against a bar of 2% and 22% for predicting no change", "least_change_taken_as_resolved": "4%"}, "mean coordination number": {"bar": "missed, with an error in a change of 13% (15% among films), against a bar of 10% and 69% for predicting no change", "least_change_taken_as_resolved": "17%"}}}, "atoms_in_the_cell": {"La": 10, "O": 67, "Si": 26}, "density_g_per_cm3": 3.639, "youngs_modulus_gpa": 71.725, "mean_coordination": 4.833, "mean_bond_length_angstrom": 1.988, "formation_energy_ev_per_atom": -3.212, "static_dielectric_constant": 9.454, "refractive_index": 1.668, "tauc_gap_ev": 6.767, "bulk_modulus_gpa": 54.83, "shear_modulus_gpa": 27.974, "electronic_dielectric_constant": 2.744, "hse06_gap_between_levels_at_gamma_ev": 5.892, "failures": [], "structure_from_the_learned_potential": {"cubic_cell_side_angstrom": 11.37, "positions_angstrom": {"La": [[7.51, 5.421, 3.964], [8.122, 3.15, 0.018], [0.501, 8.26, 4.041], [5.319, 8.217, 8.823], [9.517, 7.776, 0.713], [1.64, 3.033, 11.147], [2.694, 7.142, 0.312], [0.37, 0.745, 5.126], [4.033, 10.783, 6.514], [6.039, 9.175, 3.589]], "O": [[1.34, 8.658, 1.812], [4.645, 2.714, 2.673], [4.452, 8.821, 10.881], [9.674, 9.168, 7.753], [7.378, 6.82, 2.17], [10.242, 0.301, 2.699], [9.525, 9.043, 2.695], [0.074, 3.968, 3.11], [8.281, 5.533, 0.131], [0.743, 7.232, 8.269], [3.986, 5.257, 2.392], [4.58, 8.518, 6.346], [3.838, 6.401, 4.822], [6.224, 10.676, 5.671], [4.613, 1.967, 5.336], [11.041, 0.142, 7.686], [11.344, 1.878, 0.805], [4.288, 10.701, 3.656], [0.242, 4.942, 9.532], [6.779, 0.371, 10.589], [10.276, 4.273, 7.367], [1.671, 0.512, 9.614], [2.032, 9.666, 10.915], [2.618, 1.373, 3.764], [6.213, 3.252, 7.197], [5.973, 4.041, 4.716], [4.974, 6.126, 7.233], [8.717, 11.365, 6.556], [4.068, 0.056, 10.479], [1.29, 4.992, 1.005], [1.734, 6.024, 3.369], [2.982, 3.884, 4.376], [2.448, 5.615, 7.192], [6.173, 4.532, 1.316], [10.242, 2.299, 4.712], [3.555, 6.452, 9.466], [0.549, 2.55, 8.634], [2.29, 11.163, 1.708], [11.253, 10.563, 0.624], [4.376, 7.97, 1.953], [1.951, 0.956, 6.95], [7.448, 7.786, 8.286], [5.995, 7.001, 0.023], [1.778, 8.083, 5.969], [4.112, 3.999, 8.576], [9.635, 4.817, 4.89], [8.499, 9.466, 10.9], [1.744, 10.385, 4.176], [5.088, 1.603, 8.786], [6.504, 3.555, 9.862], [9.262, 6.697, 6.697], [3.772, 3.582, 0.339], [9.759, 6.945, 9.265], [9.648, 3.194, 9.771], [6.46, 9.414, 1.378], [7.238, 1.747, 5.305], [8.922, 11.368, 9.163], [8.072, 10.908, 4.008], [0.348, 7.226, 10.925], [0.274, 6.062, 5.905], [10.499, 10.154, 4.795], [8.798, 3.653, 2.738], [6.311, 7.135, 5.012], [5.686, 10.518, 8.488], [10.785, 6.487, 2.432], [9.04, 0.627, 0.34], [3.066, 9.886, 8.476]], "Si": [[5.379, 8.425, 0.761], [6.043, 2.777, 5.672], [3.769, 2.507, 4.034], [1.408, 6.826, 6.849], [5.532, 3.159, 8.676], [8.264, 10.997, 10.609], [10.501, 0.561, 1.1], [3.175, 5.391, 3.794], [1.372, 10.022, 0.982], [3.738, 5.519, 8.173], [10.203, 5.447, 6.273], [0.535, 5.346, 2.389], [4.936, 7.034, 5.845], [9.548, 10.783, 7.812], [5.455, 0.253, 9.618], [9.547, 10.407, 3.511], [2.825, 11.147, 3.256], [8.979, 7.693, 8.011], [10.012, 3.551, 3.774], [4.631, 3.97, 1.612], [0.982, 1.003, 8.221], [11.335, 6.592, 9.523], [6.929, 5.978, 0.86], [7.54, 0.164, 5.459], [2.79, 10.636, 9.84], [10.759, 3.722, 8.801]]}}, "structure_relaxed_by_dft": {"cubic_cell_side_angstrom": 11.335, "positions_angstrom": {"La": [[7.469, 5.415, 3.874], [8.1, 3.15, 0.059], [0.492, 8.224, 4.034], [5.287, 8.175, 8.801], [9.539, 7.756, 0.699], [1.648, 3.031, 11.056], [2.69, 7.06, 0.346], [0.382, 0.755, 5.108], [4.049, 10.771, 6.492], [6.072, 9.184, 3.569]], "O": [[1.301, 8.602, 1.797], [4.654, 2.722, 2.667], [4.372, 8.798, 10.841], [9.628, 9.137, 7.725], [7.335, 6.878, 2.132], [10.256, 0.313, 2.701], [9.461, 9.03, 2.684], [0.053, 3.928, 3.14], [8.259, 5.552, 0.125], [0.741, 7.196, 8.213], [3.937, 5.247, 2.354], [4.581, 8.499, 6.313], [3.841, 6.384, 4.791], [6.242, 10.678, 5.669], [4.612, 1.981, 5.334], [11.045, 0.107, 7.678], [0.02, 1.888, 0.811], [4.297, 10.669, 3.661], [0.247, 4.912, 9.48], [6.779, 0.416, 10.591], [10.172, 4.237, 7.35], [1.703, 0.53, 9.596], [2.002, 9.621, 10.857], [2.623, 1.369, 3.735], [6.217, 3.252, 7.202], [5.935, 4.085, 4.728], [4.941, 6.104, 7.208], [8.724, 0.042, 6.547], [4.082, 0.05, 10.489], [1.258, 4.939, 1.012], [1.706, 6.003, 3.358], [2.967, 3.877, 4.364], [2.421, 5.535, 7.156], [6.155, 4.567, 1.329], [10.159, 2.25, 4.721], [3.508, 6.392, 9.447], [0.538, 2.532, 8.581], [2.305, 11.089, 1.695], [11.216, 10.535, 0.607], [4.349, 7.944, 1.961], [1.977, 0.962, 6.92], [7.402, 7.731, 8.267], [5.939, 7.014, 11.33], [1.778, 7.998, 5.916], [4.084, 3.954, 8.547], [9.54, 4.766, 4.869], [8.468, 9.451, 10.901], [1.748, 10.349, 4.174], [5.078, 1.578, 8.752], [6.458, 3.545, 9.879], [9.223, 6.682, 6.655], [3.784, 3.57, 0.308], [9.731, 6.912, 9.231], [9.626, 3.16, 9.778], [6.369, 9.476, 1.347], [7.237, 1.794, 5.282], [8.917, 0.005, 9.154], [8.068, 10.928, 3.99], [0.371, 7.18, 10.884], [0.253, 5.971, 5.872], [10.478, 10.122, 4.787], [8.753, 3.594, 2.696], [6.315, 7.116, 4.977], [5.723, 10.461, 8.512], [10.709, 6.434, 2.437], [9.028, 0.656, 0.366], [3.092, 9.881, 8.443]], "Si": [[5.317, 8.441, 0.756], [6.035, 2.809, 5.67], [3.767, 2.506, 4.026], [1.391, 6.748, 6.799], [5.516, 3.14, 8.67], [8.254, 10.986, 10.6], [10.499, 0.58, 1.102], [3.153, 5.381, 3.777], [1.362, 9.966, 0.965], [3.708, 5.472, 8.142], [10.127, 5.403, 6.242], [0.506, 5.298, 2.399], [4.938, 7.014, 5.815], [9.536, 10.754, 7.796], [5.462, 0.252, 9.616], [9.533, 10.391, 3.503], [2.83, 11.1, 3.247], [8.937, 7.659, 7.982], [9.943, 3.498, 3.772], [4.62, 3.967, 1.595], [1.007, 0.992, 8.195], [11.31, 6.562, 9.475], [6.897, 6.011, 0.828], [7.551, 0.215, 5.447], [2.809, 10.596, 9.83], [10.704, 3.693, 8.77]]}}, "run_times": ["melt and quench on the learned potential PET-MAD-S 1.6 (with VASP's single points, to correct its pressure), 5 runs (98 to 103 atoms): 3,770 to 8,505 s each on 4 vCPUs (AMD EPYC, Intel Xeon).", "r²SCAN+rVV10 relaxation in VASP, 6 runs (98 to 103 atoms): 391 to 676 s each on 16 vCPUs (AMD EPYC, Intel Xeon).", "r²SCAN response to a field in VASP, 4 runs (98 to 103 atoms): 1,126 to 3,069 s each on 16 vCPUs (AMD EPYC, Intel Xeon).", "r²SCAN+rVV10 force constants in VASP, 4 runs (98 to 103 atoms): 699 to 995 s each on 16 vCPUs (AMD EPYC, Intel Xeon).", "r²SCAN+rVV10 elastic constants in VASP, 6 runs (98 to 103 atoms): 903 to 1,822 s each on 16 vCPUs (AMD EPYC).", "HSE06 levels in VASP, 4 runs (98 to 103 atoms): 127 to 337 s each on 16 vCPUs (AMD EPYC, Intel Xeon).", "r²SCAN optical spectrum in VASP, 4 runs (98 to 103 atoms): 666 to 928 s each on 16 vCPUs (AMD EPYC, Intel Xeon).", "r²SCAN response to a field in VASP (again, by damped steps, as the Born charges had missed their sum rule), 3 runs (98 to 103 atoms): 1,337 to 2,629 s each on 16 vCPUs (AMD EPYC, Intel Xeon).", "melt and quench on the learned potential PET-MAD-S 1.6 (98 atoms): 5,393 s on 4 vCPUs (AMD EPYC)."]}